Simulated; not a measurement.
{"formula": "C6H14Cl2N2O2Zn", "space_group": "P-1", "property": "relaxed structure and formation energy", "method": {"name": "r²SCAN+rVV10", "program": "dft", "known_error": "On molecular and organic crystals with hydrogen in our tests, none with a Hubbard U, it put 14 formation energies 0.1 eV per atom below their measured enthalpies, and made volumes 5% too small, on average. Its competing phases and elements may have used any of our builds. Put on one zero, their energies agreed within 0.13 meV per atom in nine of ten, but about one magnetic run in fifty ended in another state."}, "notes": ["DFT took every step of the relaxation. No distortion of lower symmetry was looked for, except any that an order of spins or orbitals brings, so the crystal may be unstable against one.", "The hull is built from a list of measured and predicted phases of these elements, in the same method. Most of those were relaxed by a learned potential and then loosely by DFT, which in a few left the potential's cell as it was.", "The formation energy leaves out zero-point energy, which matters with so much hydrogen.", "The cohesive energy is relative to free atoms, and not to free molecules.", "An organic compound can lie far above the hull and still keep, since its bonds change only over high barriers.", "The groups are judged by their atoms' distances, and leave out bonds to metals.", "A label such as N1 counts that element's sites, in the structure's order.", "The formation energy is relative to N₂ molecules, H₂ molecules, hcp Zn, graphite, O₂ molecules and Cl₂ molecules.", "In a crystal of molecules, the gap in r²SCAN+rVV10 was typically 35 to 45% narrower than by G₀W₀ in our tests."], "structure": {"cell": {"a": 7.084, "b": 8.502, "c": 10.498, "alpha": 87.29, "beta": 71.55, "gamma": 67.73}, "sites": [["N", "2i", 0.0088, 0.0694, 0.2286], ["N", "2i", 0.1916, 0.5235, 0.7248], ["H", "2i", 0.0359, 0.2297, 0.7895], ["H", "2i", 0.0029, 0.676, 0.9565], ["H", "2i", 0.2185, 0.4183, 0.5611], ["H", "2i", 0.1973, 0.5267, 1.0221], ["H", "2i", 0.2787, 0.0045, 0.0928], ["H", "2i", 0.1919, 0.0877, 0.8792], ["H", "2i", 0.3209, 0.1342, 0.7149], ["H", "2i", 0.2416, 0.7056, 0.9489], ["H", "2i", 0.3016, 0.7564, 0.5684], ["H", "2i", 0.3586, 0.94, 0.5194], ["H", "2i", 0.423, 0.6097, 0.1349], ["H", "2i", 0.3769, 0.5636, 0.3071], ["H", "2i", 0.4833, 0.8072, 0.6274], ["H", "2i", 0.45, 0.7358, 0.2533], ["Zn", "2i", 0.0684, 0.2682, 0.2822], ["C", "2i", 0.1576, 0.968, 0.7206], ["C", "2i", 0.1791, 0.114, 0.7787], ["C", "2i", 0.1745, 0.611, 0.9415], ["C", "2i", 0.2932, 0.508, 0.81], ["C", "2i", 0.3336, 0.8597, 0.6025], ["C", "2i", 0.4764, 0.6065, 0.2216], ["O", "2i", 0.1626, 0.9619, 0.1164], ["O", "2i", 0.3201, 0.4251, 0.6038], ["Cl", "2i", 0.0585, 0.2719, 0.4952], ["Cl", "2i", 0.3846, 0.2185, 0.1207]], "relaxed_in": "r²SCAN+rVV10", "before_relaxation": {"source": "a measured one from the Crystallography Open Database", "space_group": "P-1", "cell": {"a": 7.11, "b": 8.898, "c": 10.927, "alpha": 88.09, "beta": 71.81, "gamma": 67.06}, "sites": [["N", "2i", 0.0045, 0.0614, 0.2271], ["N", "2i", 0.2015, 0.541, 0.7245], ["H", "2i", 0.0411, 0.2069, 0.8081], ["H", "2i", 0.0534, 0.669, 0.9454], ["H", "2i", 0.2056, 0.4866, 0.5608], ["H", "2i", 0.2255, 0.5326, 0.9993], ["H", "2i", 0.2492, 0.0128, 0.0802], ["H", "2i", 0.2542, 0.0823, 0.8351], ["H", "2i", 0.2717, 0.1564, 0.6985], ["H", "2i", 0.276, 0.6824, 0.9344], ["H", "2i", 0.288, 0.7826, 0.5801], ["H", "2i", 0.3278, 0.9405, 0.5251], ["H", "2i", 0.3808, 0.5834, 0.1924], ["H", "2i", 0.3983, 0.6417, 0.3239], ["H", "2i", 0.465, 0.8299, 0.611], ["H", "2i", 0.472, 0.7216, 0.1937], ["Zn", "2i", 0.0678, 0.2546, 0.2721], ["C", "2i", 0.1562, 0.9767, 0.7176], ["C", "2i", 0.1831, 0.1177, 0.7693], ["C", "2i", 0.2076, 0.6066, 0.9315], ["C", "2i", 0.311, 0.5086, 0.8024], ["C", "2i", 0.3236, 0.8736, 0.5982], ["C", "2i", 0.466, 0.6205, 0.2296], ["O", "2i", 0.1509, 0.9577, 0.1143], ["O", "2i", 0.3113, 0.4397, 0.6066], ["Cl", "2i", 0.0691, 0.2765, 0.4733], ["Cl", "2i", 0.3688, 0.2125, 0.1075]]}}, "values": {"formation_energy_eV_per_atom": -0.354, "energy_above_hull_meV_per_atom": 249, "cohesive_energy_eV_per_atom": 4.0, "band_gap_eV": 4.68, "gap_is_direct": false, "least_direct_gap_eV": 4.71, "density_g_per_cm3": 1.7, "volume_Å3_per_atom": 10.24, "magnetic_order": "none", "covalent_groups_of_non_metals_per_formula_unit": {"C3H7NO": 2}, "dimensions_of_bonding": 0, "is_polar": false, "nearest_neighbours_Å": {"H–O": 0.98, "H–C": 1.09, "N–C": 1.28, "N–Zn": 2.03, "Zn–Cl": 2.22}, "neighbours": {"N1 and N2": "1 C at 1.28 to 1.29 Å, 1 O at 1.39 Å (C–N–O 113 to 114°) and 1 Zn at 2.03 Å", "H1, H2, H4, H6, H7, H8, H9, H10, H11, H12, H13 and H14": "1 C at 1.09 Å", "H3": "1 O at 0.98 Å, facing 1 Cl at 2.23 Å (O–H···Cl 151°)", "H5": "1 O at 0.98 Å, facing 1 Cl at 2.28 Å (O–H···Cl 147°)", "Zn": "2 N at 2.03 Å and 2 Cl at 2.22 and 2.24 Å [ZnN₂Cl₂ tetrahedron, angles 98 to 118°]", "C1 and C4": "1 N at 1.28 to 1.29 Å and 2 C at 1.48 to 1.49 Å", "C2, C3, C5 and C6": "3 H at 1.09 Å and 1 C at 1.48 to 1.49 Å", "O1 and O2": "1 H at 0.98 Å and 1 N at 1.39 Å", "Cl1 and Cl2": "1 Zn at 2.22 to 2.24 Å"}, "lowest_mixture_of_other_formulas": [{"formula": "NH4Cl", "space_group": "P-43m", "share_of_atoms": 0.444, "formation_energy_eV_per_atom": -0.706, "structure_is_from": "the Materials Project"}, {"formula": "CH4", "space_group": "I-43m", "share_of_atoms": 0.185, "formation_energy_eV_per_atom": -0.258, "structure_is_from": "the Materials Project"}, {"formula": "C", "share_of_atoms": 0.185}, {"formula": "H2O", "space_group": "R-3", "share_of_atoms": 0.111, "formation_energy_eV_per_atom": -1.067, "structure_is_from": "the Materials Project"}, {"formula": "ZnO", "space_group": "P6_3mc", "share_of_atoms": 0.074, "formation_energy_eV_per_atom": -1.665, "structure_is_from": "the Materials Project"}], "energy_above_that_mixture_meV_per_atom": 249}, "measured": ["Measured at 150 K: a = 7.110 Å, b = 8.898 Å, c = 10.927 Å, α = 88.09°, β = 71.81° and γ = 67.06° (Kopylovich et al., Inorganic Chemistry, 2002; COD 4318479). The relaxed volume is 8.1% smaller. In the measured cell, the relaxed fractional coordinates put every atom but H within 0.24 Å of its measured place, and every H within 0.81 Å. A measured place of H is often rough, above all where it was found with X-rays, which hardly see H and put it too near the atom that it is bonded to.", "Measured: volume 11.14 Å³/atom (150 K, diffraction)."], "notes_on_the_results": {"notes": ["Its volume ends 8% smaller than in the measured structure from which it began. The calculation leaves out thermal and zero-point expansion.", "The strongest bonds, judged by their lengths, form separate ZnC₆O₂N₂H₁₄Cl₂ groups, and the shortest contact between those is H–Cl at 2.23 Å. Between atoms other than H it is C–O at 3.03 Å.", "No moments survive from a start with parallel spins.", "The band gap is indirect, from the zone-boundary point k = (0, 0.5, 0) to the zone-boundary point k = (0.5, 0.5, 0). The least direct gap lies at the zone-boundary point k = (0.5, 0.5, 0). Here k is in the reciprocal axes of the conventional cell."]}, "run_times": {"relaxation_and_ground_state": ["The learned potential PET-MAD, first guess at the structure, which DFT may not use (54 atoms): 47 s on 4 vCPUs (AMD EPYC).", "r²SCAN+rVV10 single point, 2 runs (54 atoms, 18 k-points, spin-polarised): 12 to 16 s each on 16 vCPUs (AMD EPYC).", "r²SCAN+rVV10 relaxation, 6 runs (54 atoms): from 10 s (18 k-points, 2 steps) to 49 s (18 k-points, 20 steps) on 16 vCPUs, summing to 2.7 min.", "r²SCAN+rVV10 single point with band energies, 2 runs (54 atoms, 18 k-points): 11 s (bands at 38 k-points) and 22 s (bands at 94 k-points) on 16 vCPUs (AMD EPYC).", "Together these used 63 vCPU-minutes."]}}